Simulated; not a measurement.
{"material": "amorphous Si₇₃Ge₂₇ oxide", "nominal_atomic_percent": {"Ge": 9.0, "O": 66.67, "Si": 24.33}, "how_its_cells_were_made": "The learned potential PET-MAD-S 1.6 cooled 6 melts of about 100 atoms (starting temperature 4200 to 4500 K) at 93 to 99 K/ps, with its pressure corrected to DFT's, to 45% of their starting temperature, and then to 300 K in a few ps. VASP, in r²SCAN+rVV10 without spin, then relaxed each glass's atoms and volume at 0 K. Springs kept the hot anions from pairing. So fast a quench leaves more disorder than a real glass has, and the composition may really crystallise or unmix.", "cell": "Number 1 of 6. One cell's values scatter about the glass's.", "atoms_in_the_cell": {"Ge": 9, "O": 66, "Si": 24}, "structure": {"method": "A learned potential's quench, last relaxed in r²SCAN+rVV10 by our DFT code.", "cubic_cell_side_angstrom": 11.298, "positions_angstrom": {"Ge": [[2.84, 4.83, 4.13], [0.55, 5.25, 1.96], [9.42, 11.23, 6.14], [9.39, 9.67, 3.15], [7.93, 8.55, 0.44], [10.07, 1.17, 10.43], [5.19, 6.09, 5.5], [6.01, 9.76, 9.65], [4.32, 8.51, 3.92]], "O": [[10.77, 8.61, 3.07], [3.52, 5.51, 5.58], [1.48, 8.01, 7.11], [4.0, 5.38, 2.94], [4.56, 7.34, 9.37], [6.79, 1.84, 7.99], [6.94, 6.16, 9.32], [9.1, 1.53, 9.03], [0.46, 2.43, 3.35], [3.5, 5.15, 9.57], [9.05, 10.12, 4.82], [6.59, 2.27, 4.34], [3.15, 8.43, 10.97], [11.28, 2.23, 11.05], [8.87, 1.22, 0.38], [3.31, 6.17, 0.49], [2.84, 3.1, 4.26], [10.96, 11.03, 6.93], [4.46, 10.22, 3.84], [6.45, 3.21, 1.94], [1.8, 6.95, 9.52], [11.12, 6.21, 7.91], [10.91, 11.02, 10.01], [5.7, 6.42, 7.1], [4.41, 10.4, 9.26], [10.13, 3.88, 4.85], [5.58, 7.55, 4.56], [0.48, 4.23, 9.49], [9.86, 11.14, 2.36], [6.53, 8.62, 8.42], [9.19, 2.31, 2.87], [3.65, 10.48, 1.41], [7.51, 4.36, 11.14], [8.98, 9.36, 10.61], [1.33, 5.44, 3.53], [2.51, 2.81, 10.4], [4.45, 2.76, 8.79], [8.19, 10.97, 7.33], [7.88, 3.68, 6.2], [2.9, 8.01, 4.79], [7.04, 11.16, 9.67], [8.32, 6.86, 0.18], [6.16, 4.9, 4.7], [7.3, 0.7, 2.36], [4.3, 7.93, 2.13], [5.83, 5.75, 1.22], [1.35, 1.4, 5.64], [1.61, 10.11, 5.52], [1.91, 8.7, 2.11], [9.38, 5.24, 9.6], [1.33, 4.26, 0.79], [10.16, 3.78, 7.47], [4.8, 1.26, 2.62], [11.08, 8.56, 9.13], [0.25, 6.79, 1.27], [6.29, 9.01, 11.24], [4.59, 0.67, 7.14], [9.46, 1.64, 5.8], [2.17, 11.26, 7.81], [2.42, 0.65, 3.33], [10.34, 4.49, 2.33], [3.74, 9.42, 6.87], [5.27, 3.13, 6.38], [11.28, 9.18, 0.47], [4.92, 3.61, 11.21], [8.11, 8.93, 2.16]], "Si": [[3.74, 10.76, 7.82], [10.58, 9.48, 10.35], [3.81, 0.02, 2.79], [1.06, 3.4, 10.74], [8.84, 1.03, 1.97], [9.42, 3.23, 6.14], [6.17, 4.21, 0.72], [8.05, 5.69, 10.38], [0.74, 7.44, 8.44], [10.59, 4.85, 8.6], [6.28, 1.87, 2.81], [5.24, 2.08, 7.6], [3.84, 3.65, 9.99], [3.19, 8.95, 1.14], [1.19, 0.03, 6.5], [10.37, 3.27, 3.38], [1.76, 1.89, 4.14], [5.91, 7.11, 8.53], [0.38, 8.32, 1.76], [7.79, 0.71, 8.52], [6.5, 3.48, 5.39], [3.27, 6.75, 10.19], [4.37, 6.24, 1.66], [2.41, 8.84, 6.11]]}}, "density": {"method": "The volume that VASP's r²SCAN+rVV10 gave after the learned potential's quench.", "known_error": "It was 4% from the measured density (root mean square) in 45 oxide glasses and dense films.", "g_per_cm3": 2.74}, "thermal_conductivity": {"method": "Calculated by the harmonic theory of Allen and Feldman, in r²SCAN+rVV10 without spin, by our plane-wave PAW DFT code. That relaxed the cell's atoms again at its volume, to 0.003 eV/Å, and found its force constants by perturbation theory, at 500 eV and Γ. They were interpolated to 4×4×4 wavevectors, with the long-ranged forces of the Born charges. A mode's diffusivity sums its couplings to the others by the heat flux, and we gave that sum's delta function a Gaussian's standard deviation of 1.4 meV, which is four spacings of the lower half of the modes. The modes have Bose–Einstein statistics, and the structure is frozen at every temperature. Anharmonicity, the long free paths of sound waves, any electrons' heat and a film's interfaces are left out.", "known_error": "It usually reads low, and it failed its check on films. For about 55 bulk oxide glasses at room temperature, it gave a median 0.8 of the measured value, and 0.65 to 1.1 for eight in ten. About a quarter of those were measured as diffusivities, which we multiplied by our own heat capacities. For 19 oxide and nitride films the median was 0.8 too, but that range was 0.5 to 1.6, and it predicted the changes between one laboratory's films no better than assuming none. In–Zn and In–Ga–Zn oxides read 0.45 to 0.75, and no oxide of Hf or Zr could be checked. Other temperatures are nearly unchecked, and the cold values can be much lower still, as Si₃N₄'s was at 100 K.", "at_300_k_w_per_m_k": 0.861, "along_x_y_and_z_at_300_k_w_per_m_k": [0.896, 0.86, 0.827], "by_temperature_w_per_m_k": {"100 K": 0.48, "150 K": 0.637, "200 K": 0.739, "250 K": 0.809, "300 K": 0.861, "400 K": 0.932, "500 K": 0.976, "600 K": 1.01}}, "dielectric_response": {"method": "Perturbation theory in r²SCAN+rVV10 by our DFT code, on a shifted 2×2×2 mesh, with the ions' part from the harmonic modes at Γ. One soft mode can dominate that part in a cell.", "known_error": "These weren't themselves checked against measurements. In 356 oxide cells both constants were a median 2% above those of a method in VASP, whose static constant erred by about 25% against measured oxides. That one was 1.6 to 1.8 times too high for five of nine films with much La or Zr, and only 0.4 to 0.6 of the four highest measured constants, those of Nb₂O₅, SrTa₂O₆, LaLuO₃ and a bismuth borate.", "electronic_dielectric_constant": 2.33, "static_dielectric_constant": 4.54, "mean_born_charges_e": {"Ge": 3.24, "O": -1.64, "Si": 3.3}}, "run_times": ["r²SCAN+rVV10 relaxation, perturbation theory with a field and Allen–Feldman sums in our DFT code (99 atoms): 441 s on 16 vCPUs (AMD EPYC)."]}